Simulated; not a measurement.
{"formula": "USi3", "space_group": "Pm-3m", "property": "relaxed structure and ground state", "method": {"name": "r²SCAN", "program": "VASP 6.6.1", "in_general": "The crystal is relaxed with density functional theory in VASP, a plane-wave PAW code, using r²SCAN, a meta-GGA functional, with spin. DFT starts from a learned potential's guess (PET-MAD or PET-OMat) where that lies near the starting structure, and from the starting structure too where the guess goes far. A few collinear magnetic orders are tried wherever a moment survives, and the relaxation keeps the starting symmetry unless such an order lowers it. All this is at 0 K, for perfectly ordered crystals, without zero-point energy, spin–orbit coupling, a Hubbard U or long-range dispersion forces. VASP gives the energies, forces and stresses, and our own optimiser moves the atoms and the cell, with the stress corrected for the finite cutoff.", "caveats": ["Spin–orbit coupling, which is left out, splits the 5f bands of uranium, and DFT can miss strong correlation in them, so the real states at the Fermi level may be quite different."]}, "notes": ["Uranium has no stable isotope, so this crystal is radioactive."], "values": {"volume_Å3_per_atom": 16.06, "density_g_per_cm3": 8.33, "formation_energy_eV_per_atom": -0.301, "cohesive_energy_eV_per_atom": 5.19, "band_gap_eV": 0.0, "magnetic_order": "none"}, "structure": {"cell": {"a": 4.005}, "sites": [["U", "1a", 0, 0, 0], ["Si", "3c", 0, 0.5, 0.5]], "relaxed_in": "r²SCAN", "starting_structure": "a measured one from the Crystallography Open Database", "before_relaxation": {"space_group": "Pm-3m", "cell": {"a": 4.036}, "sites": [["U", "1a", 0, 0, 0], ["Si", "3c", 0, 0.5, 0.5]]}}, "measured": ["Measured at an unlisted temperature: a = 4.036 Å (Fiz.-Khim. Splavov Tugoplavkikh Soedin. Toriem Uranom, page 123, 1972; COD 1539619). The relaxed volume is 2.3% smaller."], "notes_on_the_results": {"notes": ["Relaxed USi₃: space group Pm-3m, 4 atoms in the primitive cell, 16.06 Å³ per atom, 8.33 g/cm³", "Neighbours: U has 12 Si at 2.83 Å [cuboctahedron]. Si has 4 U at 2.83 Å and 8 Si at 2.83 Å [cuboctahedron].", "Formation energy: −0.301 eV per atom, from α-U (space group Cmcm) and Si (space group Fd-3m).", "Cohesive energy: 5.19 eV per atom, from free atoms. The elements' own are U 5.54, Si 4.67. These all leave out spin–orbit coupling, which usually lowers a free atom's energy more than a bound one's, and so would probably lower the crystal's cohesive energy. U's measured enthalpy of sublimation is 5.5 eV (the OECD NEA's Chemical Thermodynamics). The method's error in an element's own can carry over to a compound's.", "Magnetism: no moments survive from a start with parallel spins.", "Band gap (r²SCAN): none, so it is a metal. The density of states at the Fermi level, averaged over about 0.1 eV, is 0.69 per eV per atom. Spin–orbit coupling, which is left out, splits the 5f bands of uranium, and DFT can miss strong correlation in them, so the real states at the Fermi level may be quite different."]}, "run_times": {"this_calculation": ["VASP, r²SCAN single point (4 atoms, 5×5×5 k-mesh, spin-polarised, light settings): 25 s on 4 vCPUs (AMD EPYC).", "The learned potential PET-OMat, finite-difference Hessian to precondition DFT's relaxation, 2 runs (4 atoms): 7 to 8 s each on 4 vCPUs (Intel Xeon).", "VASP, r²SCAN relaxation, 2 runs (4 atoms, 2 steps): 40 s (500 k-points) and 60 s (13×13×13 k-mesh) on 4 vCPUs (AMD EPYC).", "VASP, r²SCAN single point with band energies (4 atoms, 686 k-points, bands at 100 k-points): 42 s on 4 vCPUs (AMD EPYC).", "Together these used 12 vCPU-minutes."]}}